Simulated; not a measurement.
{"formula": "SrYIn4O8", "space_group": "R3m", "property": "orbital make-up of the electronic states", "method": {"name": "r²SCAN, with Löwdin's projections of the states", "program": "our DFT code", "known_error": "In our tests on 61 crystals, our DFT code and VASP agreed within 0.05 eV on a centre and 1 point on a share nine times in ten, but another choice of orbitals often changes a share by 10 to 60% of itself, and typically moves a centre by 0.1 eV, or by 0.3 for an early metal's d and 0.7 for a metal's p."}, "notes": ["Our DFT code projects the states on free atoms' orbitals, made orthogonal by Löwdin's method, and our own script averages over energy, so counts and shares are approximate.", "A shell's centre is the mean energy of the middle 80% of its filled states, over all its element's atoms, and its marks are the means around their 10% and 90% points. Its count includes its share of the bonds, so a formally empty shell has one too.", "What a shell has below the lowest energy that is counted, as in the 2s bands of N, O and F, is left out, so its count can be short.", "Energies are from the Fermi level, and states are counted down to −12 eV, or −17 for In 5s. A shell may have gaps between its marks, so its centre is a mean and needn't be a level. Weight in a distant band can pull a mark far out, and the centre too.", "Densities of states are of both spins, and are converged to about 5%, except beside narrow peaks and in dips. Those at the Fermi level are averaged over about 0.1 eV, so beside a steep edge they take in its tail.", "The rest of the states lies in shells that aren't named, such as most elements' outer s, or in no orbital, as between the atoms. Most metals' empty p shells aren't projected on, so their neighbours' counts and shares take in part of that weight.", "The empty d shell of Sr is projected on for the shares, and not for the counts.", "The d shells of Sr and Y are wide enough to take in part of the neighbours' states, so their weight in the filled states and at the Fermi level can be too high.", "These states are calculated without spin–orbit coupling, which would split In 5p."], "structure": {"cell": {"a": 6.643, "c": 16.597}, "sites": [["Sr", "3a", 0, 0, 0], ["Y", "3a", 0, 0, 0.3729], ["In", "3a", 0, 0, 0.7497], ["In", "9b", 0.1652, 0.8348, 0.2082], ["O", "3a", 0, 0, 0.1433], ["O", "3a", 0, 0, 0.6105], ["O", "9b", 0.155, 0.845, 0.4641], ["O", "9b", 0.189, 0.811, 0.9498]], "relaxed_in": "r²SCAN", "starting_structure": "a calculated one from the Alexandria database"}, "values": {"filled_shells": {"Y 4d": {"electrons_per_atom": 1.1, "centre_eV": -5.53, "lower_mark_eV": -7.6, "upper_mark_eV": -4.0}, "In 5s": {"electrons_per_atom": 0.7, "centre_eV": -6.81, "lower_mark_eV": -7.9, "upper_mark_eV": -1.6}, "In 5p": {"electrons_per_atom": 0.7, "centre_eV": -5.51, "lower_mark_eV": -6.7, "upper_mark_eV": -3.9}, "O 2p": {"electrons_per_atom": 5.0, "centre_eV": -4.73, "lower_mark_eV": -6.9, "upper_mark_eV": -3.5}}, "states_at_the_fermi_level_per_eV_per_atom": 0.11, "mean_states_per_eV_per_atom_in_ranges_from_the_fermi_level": {"−1.5 to 0 eV": 0.046, "−0.3 to 0 eV": 0.095, "0 to 0.3 eV": 0.13, "0 to 1.5 eV": 0.057}, "shares_at_the_fermi_level_percent": {"In 5s": 37, "O 2p": 31, "In 5p": 13, "Sr 4d": 3, "Y 4d": 1, "the rest": 15}, "states_at_the_fermi_level_per_eV_per_atom_of_its_element": {"Sr 4d": 0.043, "Y 4d": 0.014, "In 5s": 0.15, "In 5p": 0.05, "O 2p": 0.061}}, "ground_state": {"method": "r²SCAN", "program": "our DFT code", "energy_above_hull_meV_per_atom": 120, "magnetic_order": "none"}, "notes_on_the_results": {"notes": ["Within 1.5 eV of the Fermi level the density of states, per eV and atom and averaged over about 0.1 eV, is highest (0.15) at +0.35 eV. It stays above half of that from −0.28 to +0.53 eV. Unaveraged, it is under 0.002, as in a gap or a very light band, from about +0.53 to +1.13 eV.", "The remaining notes are on the crystal's structure and ground state.", "The ground state's Fermi level lies about 2.0 eV above a gap of about 1.3 eV, with 1 electron between them for every 14 atoms, and about 0.5 eV below a gap of about 0.6 eV, with 1 hole between them for every 14 atoms."]}, "run_times": {"this_property": ["Our DFT code, r²SCAN single point with density of states, 2 runs (14 atoms, 7×7×7 k-mesh, 12×12×12 k-mesh for the density of states): 34 to 35 s each on 16 vCPUs (AMD EPYC).", "Of these, the runs added for the analysis of the shells (methods run: r²SCAN) used 9.1 vCPU-minutes.", "Of these, the runs added for the analysis of the Fermi level (methods run: r²SCAN) used 9.3 vCPU-minutes.", "A calculation may also rest on runs that weren't added for it."]}}